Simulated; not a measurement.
{"formula": "Cr23C6", "space_group": "Fm-3m", "property": "core-level shift in X-ray photoemission", "of": {"line": "C 1s", "reference": "graphite, in space group 194"}, "method": {"name": "r²SCAN without spin–orbit coupling, with a core electron lifted to the Fermi level on one atom in a supercell of 116 atoms, and the valence electrons relaxed (ΔSCF). Our own script subtracts the reference crystal's result", "program": "VASP 6.6.1", "known_error": "Our only tests on magnets were ten lines of Fe, Co, Ni, NiO, Co₃Sn₂S₂, CuBi₂O₄ and VN (to which r²SCAN gives moments), of which divalent Cu's lay 1.5 eV below the measured one, and the others from 0.7 below to 0.4 above, while in ionic oxides without moments most lines were about 1 eV too high."}, "notes": ["A positive shift is a higher binding energy than the reference's. The initial-state part is from the level's depth in the ground state, and the screening part is positive where the hole is screened less well than in the reference. Satellites, vibrations and surfaces are left out.", "The level's depth is from the crystal's own cell, and the screening part from two runs of the supercell with the same settings, with the hole and without. There the hole's atom is a species of its own, and the others may have softer PAW files.", "The reference was calculated at its measured structure.", "The remaining notes are on the crystal's structure and ground state.", "r²SCAN puts the magnetic metals Cr, Fe and Co too low in energy beside many of their compounds, so one that has been made can seem unstable, most of all where that element is among its competing phases.", "r²SCAN can give a metal moments that are too large, or that the real one lacks, and can choose the wrong order."], "caution": "The crystal's structure or ground state is in some doubt; see the notes after the results.", "values": {"binding_energy_from_the_fermi_level_eV": 283.14, "binding_energy_shift_eV": -1.26, "initial_state_part_eV": -0.03, "screening_part_eV": -1.22, "counted_from": "the Fermi level", "reference_counted_from": "the Fermi level"}, "structure": {"cell": {"a": 10.715}, "sites": [["Cr", "4a", 0, 0, 0], ["Cr", "8c", 0.25, 0.25, 0.25], ["Cr", "32f", 0.3824, 0.3824, 0.3824], ["Cr", "48h", 0, 0.17, 0.17], ["C", "24e", 0.2733, 0, 0]], "relaxed_in": "r²SCAN", "starting_structure": "a measured one from the Crystallography Open Database"}, "ground_state": {"method": "r²SCAN", "program": "our DFT code", "energy_above_hull_meV_per_atom": 95, "magnetic_order": "ferrimagnetic", "kind_of_order_is_decided_in_this_method": false}, "notes_on_the_results": {"notes": ["The spins were started in the crystal's ferrimagnetic order. The reference, graphite, is calculated with no moments allowed, so any shift includes what the moments themselves do.", "The remaining notes are on the crystal's structure and ground state.", "The magnetic order is undecided, since most of the net moment is that of Cr spins, alone or in chains or layers, on which the other spins' couplings largely cancel, and no order was obtained that differs only in that these alternate.", "In its magnetic order, a distortion strains the crystal by up to 0.3% and shifts atoms by up to 0.07 Å, which is averaged out in the structure that is given."]}, "run_times": {"this_property": ["VASP, r²SCAN ground state with its core levels, 2 runs: 23 s (4 atoms, 7,290 k-points) and 4.0 h (29 atoms, 7×7×7 k-mesh, spin-polarised) on 16 vCPUs (AMD EPYC).", "VASP, r²SCAN ΔSCF core-level binding energy from a ground state and a core-hole run, 2 runs: 6.3 min (96 atoms, 48 k-points) and 3.6 h (116 atoms, 16 k-points, spin-polarised) on 16 vCPUs (AMD EPYC).", "Together these used 123 vCPU-hours.", "Its runs, timed or not, include those on its reference."]}}